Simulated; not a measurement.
{"material": "amorphous SiO₂/largely crystalline HfO₂ with an oxide layer of 75% Tc and 25% Zr", "family": "dipole layers between amorphous silica and largely crystalline hafnia", "design": {"dopant": "Tc", "codopant": "Zr", "share": 25}, "added_cations_1e14_per_cm2": {"Tc": 5.44, "Zr": 1.81}, "method": "Learned potentials made this structure. NEP89 quenched the two films, and PET-MAD relaxed them, and then, with every mass set to 25 u, melted the middle of the stack at 5000 K, held it at 3200 K for 4.5 ps, cooled it to 1400 K in 9 ps and then to 100 K, and relaxed it. r²SCAN at 500 eV (PAW, Γ point, dipole correction) then relaxed it for up to 12 steps, towards 0.12 eV/Å. Atoms tagged 0 stayed where the potentials put them, and those tagged 2 moved as one body. The undoped stacks' and crystalline oxides' values were calculated beforehand in the DFT code, with the same PAW files. A threshold shift is the vacuum step of a blank, which is the same stack with a layer of HfO₂, less this stack's. In trials with Tc alone, no chain of bonds joined the silica to the hafnia in 8 of 11 cells. The shift of such a cell is that of two separate faces with the oxide between them, and not of a bonded gate stack.", "check_against_measurements": "This method missed its check: for six elements, differences between mean shifts were 0.32 V off, where 0.25 was allowed and predicting no change gives 0.44. That supports a large change's direction, and not its size. The other quantities are unchecked. No measured shift was compared for Tc. No measured shift was compared for Zr.", "limits": "There is no silicon channel, gate metal or fixed charge, and the layer was put at the interface by hand. The potentials have no explicit long-range electrostatics. PET-MAD's energies favour large dipoles more than r²SCAN's do, so it probably exaggerates differences between layers. The slab's free faces can set its gap. The melt's height is fixed by an assumed volume for each oxide, which the added thickness mostly repeats.", "note": "This is one small glass. Its step scatters from glass to glass by 0.6 to 1.2 V, depending on the layer, so only the mean of many is a prediction. A state's shares are as the DFT code divides it among the atoms, and another division would give other shares.", "zero_of_the_shifts": "The blank only adds HfO₂ to HfO₂, which should shift nothing, yet its vacuum step lies 0.26 ± 0.05 V from that of the stack with no layer, for an unknown cause. So the zero of these shifts is unsure by about that much, and those from the blank were mostly more negative than the measured ones. This layer's mean shift is negative from the blank and positive from the stack with no layer, so the calculation doesn't show which way it moves a threshold.", "r2SCAN": {"vacuum_step_hafnia_less_silica_eV": -0.668, "slab_gap_eV": 1.249, "highest_filled_state_shares": {"Si": 0.0, "O": 0.95, "Hf": 0.05, "Tc": 0.0, "Zr": 0.01}, "lowest_empty_state_shares": {"Si": 0.01, "O": 0.49, "Hf": 0.0, "Tc": 0.49, "Zr": 0.02}, "threshold_shift_V": -0.948, "largest_force_left_eV_per_angstrom": 1.336, "dopants": {"Tc": {"effective_coordination_number": 3.94, "oxygen_bond_angstrom": 1.725, "share_of_its_oxygens_on_Si": 0.04, "share_of_its_oxygens_on_Hf": 0.44}, "Zr": {"effective_coordination_number": 5.55, "oxygen_bond_angstrom": 2.097, "share_of_its_oxygens_on_Si": 0.0, "share_of_its_oxygens_on_Hf": 0.83}}, "Si_O_Si_bridges": 47, "oxygens_on_one_Si": 2, "O_O_bonds": 0}, "structure_from_the_learned_potentials": {"cell_angstrom": [10.5, 10.5, 32.0], "elements": "Si O Si O O O O O O Si O O O O Si Si O Si O Si O O O O Si O Si Si O O Si O O Si Si Si O O O Si O Si O O O Si Si Si Si O O O O O O O O O O O Si Si O O Si O O Si O O O O Hf O O O O O O O O O O O Hf Hf Hf O Hf O O O O O Hf Hf O O Hf O Hf O O O Hf O O O O Hf Hf O O Hf O O O O Hf Hf O O Hf Hf O O Hf O O Hf O O O Hf Hf O O O Hf O Hf O Hf O O O O O O O Tc O Tc Zr Tc O O O O Tc Zr O O O O O O O O O O O O O Tc O Tc", "tags": "111010101100101011100001100001100000100110101101111001101110001000011100111121222112111212221112212122221211222122212111211211122111122112212222111111111111111111111111111111111", "positions_angstrom": [[5.144, 9.447, 11.585], [10.184, 1.034, 10.421], [2.358, 9.0, 12.704], [9.895, 1.526, 6.403], [6.04, 2.747, 12.561], [2.95, 8.216, 5.681], [2.005, 9.312, 14.259], [3.954, 6.67, 9.106], [8.6, 2.315, 12.147], [9.723, 1.146, 11.985], [7.539, 0.433, 5.635], [5.524, 9.154, 5.606], [2.066, 10.348, 11.825], [8.316, 4.594, 8.047], [7.954, 9.248, 11.704], [4.426, 3.384, 8.929], [3.408, 2.028, 12.733], [6.975, 5.332, 8.73], [1.886, 2.254, 10.709], [0.412, 2.685, 6.946], [1.203, 8.597, 7.592], [1.874, 0.763, 8.571], [1.94, 2.366, 6.53], [1.546, 7.73, 12.03], [8.43, 6.053, 11.483], [10.326, 4.081, 6.381], [7.068, 9.426, 6.076], [8.041, 10.284, 8.676], [0.317, 2.795, 8.575], [5.361, 8.568, 10.227], [2.01, 1.444, 12.114], [9.375, 7.399, 7.627], [2.1, 6.208, 7.176], [9.219, 7.242, 6.009], [4.06, 9.236, 6.336], [2.875, 1.327, 7.381], [10.121, 5.008, 14.56], [3.12, 4.274, 8.601], [8.546, 5.795, 5.684], [7.533, 3.317, 12.824], [6.528, 9.419, 12.44], [1.636, 7.568, 6.403], [8.213, 7.644, 11.784], [5.764, 4.244, 8.576], [7.548, 5.624, 10.211], [4.764, 2.074, 11.778], [8.265, 1.59, 6.512], [5.076, 7.779, 8.834], [0.717, 6.96, 10.85], [4.559, 3.013, 10.491], [7.766, 9.906, 10.21], [0.289, 7.352, 5.476], [3.415, 0.221, 6.337], [6.335, 6.812, 8.296], [3.963, 8.788, 12.474], [9.588, 9.929, 8.34], [7.883, 4.904, 12.549], [4.95, 0.542, 11.274], [9.102, 10.189, 12.404], [7.849, 1.303, 8.091], [10.303, 8.498, 8.39], [2.657, 5.803, 8.65], [1.585, 6.042, 9.842], [7.112, 9.356, 7.708], [8.732, 4.411, 6.503], [4.313, 8.902, 7.887], [8.168, 8.371, 5.475], [0.918, 1.669, 9.551], [7.314, 9.178, 16.26], [10.494, 8.107, 9.944], [4.19, 2.051, 8.026], [7.878, 3.098, 6.01], [2.46, 1.902, 22.294], [4.124, 3.17, 22.668], [0.742, 5.859, 22.832], [10.024, 9.661, 16.289], [0.716, 4.171, 26.524], [2.596, 3.276, 20.634], [4.217, 4.172, 26.524], [0.716, 9.42, 26.525], [9.468, 1.762, 24.515], [4.164, 0.702, 22.798], [9.015, 4.083, 16.91], [7.717, 9.419, 26.524], [7.912, 9.691, 21.101], [4.241, 4.542, 21.194], [5.921, 7.267, 22.42], [4.218, 9.42, 26.524], [2.568, 7.302, 22.422], [5.968, 9.737, 24.705], [5.965, 1.764, 24.515], [9.468, 9.737, 24.704], [4.146, 1.94, 19.005], [0.586, 3.119, 22.252], [0.883, 4.674, 20.97], [2.466, 8.27, 26.095], [4.214, 6.98, 26.462], [1.951, 0.819, 20.541], [9.468, 3.02, 26.097], [5.19, 3.673, 16.576], [4.218, 5.605, 24.994], [7.719, 4.171, 26.525], [7.72, 6.978, 26.465], [4.218, 1.73, 26.471], [9.548, 7.11, 22.411], [2.467, 4.489, 24.706], [9.526, 8.459, 20.85], [7.669, 8.384, 22.591], [9.468, 4.484, 24.702], [5.968, 3.02, 26.098], [9.468, 8.269, 26.096], [7.697, 3.111, 22.793], [0.717, 6.978, 26.469], [4.219, 0.358, 24.999], [2.461, 7.016, 24.511], [4.31, 5.823, 22.886], [0.718, 1.729, 26.47], [5.92, 3.248, 20.877], [1.521, 9.698, 16.184], [0.675, 9.742, 21.171], [2.469, 1.767, 24.516], [10.414, 1.381, 18.225], [9.386, 1.945, 22.38], [2.467, 3.022, 26.099], [7.636, 0.545, 22.757], [0.753, 8.398, 22.726], [1.803, 1.897, 18.793], [5.968, 4.488, 24.706], [5.968, 7.013, 24.513], [7.62, 4.507, 21.318], [7.721, 5.86, 22.88], [0.765, 0.61, 22.85], [2.584, 5.781, 21.06], [7.718, 0.355, 24.997], [0.717, 5.607, 24.995], [6.161, 0.521, 20.59], [9.489, 0.479, 20.965], [7.717, 1.728, 26.467], [0.719, 0.357, 24.998], [9.475, 5.548, 21.034], [7.72, 5.604, 24.995], [9.47, 7.013, 24.513], [5.967, 8.27, 26.094], [2.468, 9.741, 24.707], [0.908, 9.325, 18.896], [7.766, 3.306, 14.465], [1.842, 7.96, 16.964], [0.545, 1.596, 12.868], [5.883, 6.766, 17.826], [8.194, 10.099, 18.728], [8.456, 10.136, 17.007], [6.729, 8.111, 20.18], [3.881, 4.429, 17.335], [5.838, 1.892, 22.441], [1.9, 7.805, 18.819], [2.101, 8.344, 20.687], [0.476, 3.63, 19.198], [1.025, 6.361, 19.116], [10.051, 5.955, 11.411], [8.668, 4.664, 15.311], [9.236, 2.842, 18.637], [6.948, 2.324, 18.452], [4.301, 8.326, 22.346], [2.299, 0.617, 17.225], [4.283, 4.798, 18.984], [8.788, 2.938, 20.564], [7.621, 5.065, 19.162], [2.485, 3.368, 17.38], [8.178, 1.225, 16.492], [5.58, 0.01, 17.906], [5.97, 5.847, 20.91], [7.781, 6.071, 15.447], [3.477, 5.804, 16.466], [3.575, 7.604, 18.846], [5.715, 1.26, 19.007], [8.424, 7.416, 18.218], [7.08, 6.757, 18.987]]}, "structure_after_r2SCAN": {"cell_angstrom": [10.5, 10.5, 32.0], "elements": "Si O Si O O O O O O Si O O O O Si Si O Si O Si O O O O Si O Si Si O O Si O O Si Si Si O O O Si O Si O O O Si Si Si Si O O O O O O O O O O O Si Si O O Si O O Si O O O O Hf O O O O O O O O O O O Hf Hf Hf O Hf O O O O O Hf Hf O O Hf O Hf O O O Hf O O O O Hf Hf O O Hf O O O O Hf Hf O O Hf Hf O O Hf O O Hf O O O Hf Hf O O O Hf O Hf O Hf O O O O O O O Tc O Tc Zr Tc O O O O Tc Zr O O O O O O O O O O O O O Tc O Tc", "tags": "111010101100101011100001100001100000100110101101111001101110001000011100111121222112111212221112212122221211222122212111211211122111122112212222111111111111111111111111111111111", "positions_angstrom": [[5.143, 9.417, 11.534], [10.22, 0.922, 10.36], [2.362, 8.887, 12.664], [9.895, 1.526, 6.403], [6.024, 2.686, 12.535], [2.95, 8.216, 5.681], [2.056, 9.037, 14.222], [3.954, 6.67, 9.106], [8.541, 2.254, 11.829], [9.695, 1.09, 11.894], [7.539, 0.433, 5.635], [5.524, 9.154, 5.606], [2.023, 10.293, 11.883], [8.316, 4.594, 8.047], [7.932, 9.215, 11.698], [4.426, 3.384, 8.929], [3.379, 1.98, 12.727], [6.967, 5.334, 8.712], [1.87, 2.214, 10.721], [0.412, 2.685, 6.946], [1.203, 8.597, 7.592], [1.874, 0.763, 8.571], [1.94, 2.366, 6.53], [1.537, 7.647, 11.963], [8.391, 6.02, 11.474], [10.326, 4.081, 6.381], [7.068, 9.426, 6.076], [8.041, 10.284, 8.676], [0.317, 2.795, 8.575], [5.424, 8.552, 10.178], [1.969, 1.392, 12.127], [9.375, 7.399, 7.627], [2.1, 6.208, 7.176], [9.219, 7.242, 6.009], [4.06, 9.236, 6.336], [2.875, 1.327, 7.381], [10.725, 4.118, 13.945], [3.12, 4.274, 8.601], [8.546, 5.795, 5.684], [7.544, 3.216, 12.671], [6.504, 9.404, 12.419], [1.636, 7.568, 6.403], [8.185, 7.608, 11.794], [5.764, 4.244, 8.576], [7.498, 5.642, 10.196], [4.724, 2.031, 11.763], [8.265, 1.59, 6.512], [5.084, 7.764, 8.807], [0.677, 6.908, 10.813], [4.538, 2.996, 10.488], [7.766, 9.888, 10.203], [0.289, 7.352, 5.476], [3.415, 0.221, 6.337], [6.326, 6.798, 8.233], [3.952, 8.698, 12.34], [9.588, 9.929, 8.34], [7.872, 4.818, 12.502], [4.917, 0.51, 11.228], [9.081, 10.156, 12.389], [7.849, 1.303, 8.091], [10.303, 8.498, 8.39], [2.657, 5.803, 8.65], [1.551, 6.003, 9.804], [7.112, 9.356, 7.708], [8.732, 4.411, 6.503], [4.313, 8.902, 7.887], [8.168, 8.371, 5.475], [0.918, 1.655, 9.542], [7.69, 8.204, 15.492], [10.464, 8.079, 9.933], [4.19, 2.051, 8.026], [7.878, 3.098, 6.01], [3.097, 0.574, 21.683], [4.76, 1.865, 21.976], [1.347, 4.548, 22.192], [10.367, 8.254, 15.825], [1.336, 2.83, 25.855], [3.198, 2.037, 20.027], [4.837, 2.83, 25.855], [1.337, 8.079, 25.856], [10.089, 0.421, 23.846], [4.794, -0.612, 22.139], [9.94, 3.054, 16.412], [8.337, 8.078, 25.855], [8.52, 8.402, 20.412], [4.872, 3.275, 20.522], [6.565, 5.971, 21.76], [4.838, 8.078, 25.855], [3.2, 6.013, 21.746], [6.588, 8.396, 24.036], [6.586, 0.423, 23.846], [10.088, 8.395, 24.035], [4.85, 0.928, 18.506], [1.216, 1.801, 21.66], [1.478, 3.369, 20.442], [3.086, 6.928, 25.426], [4.834, 5.638, 25.793], [2.591, -0.425, 19.918], [10.088, 1.679, 25.428], [5.74, 2.336, 15.969], [4.838, 4.263, 24.325], [8.339, 2.829, 25.856], [8.34, 5.637, 25.796], [4.839, 0.389, 25.802], [10.156, 5.853, 21.745], [3.087, 3.148, 24.037], [10.13, 7.197, 20.174], [8.313, 7.081, 21.93], [10.088, 3.143, 24.033], [6.588, 1.678, 25.429], [10.088, 6.928, 25.427], [8.344, 1.788, 22.12], [1.337, 5.637, 25.8], [4.839, -0.984, 24.33], [3.082, 5.674, 23.842], [4.939, 4.513, 22.193], [1.338, 0.388, 25.801], [6.574, 1.97, 20.23], [1.877, 9.008, 16.255], [1.293, 8.464, 20.414], [3.089, 0.426, 23.848], [11.264, 0.132, 17.458], [10.018, 0.602, 21.719], [3.087, 1.68, 25.43], [8.281, -0.774, 22.075], [1.405, 7.082, 21.967], [2.569, 0.895, 18.322], [6.589, 3.146, 24.038], [6.588, 5.672, 23.844], [8.275, 3.188, 20.65], [8.343, 4.542, 22.204], [1.37, -0.721, 22.17], [3.164, 4.51, 20.38], [8.339, -0.987, 24.328], [1.337, 4.265, 24.326], [6.771, -0.716, 19.931], [10.112, -0.798, 20.23], [8.337, 0.387, 25.798], [1.339, -0.984, 24.329], [10.114, 4.315, 20.351], [8.34, 4.263, 24.326], [10.091, 5.671, 23.844], [6.587, 6.928, 25.426], [3.088, 8.4, 24.038], [1.563, 8.135, 18.184], [8.051, 2.984, 14.246], [2.894, 7.25, 16.346], [0.472, 1.579, 12.817], [6.676, 5.526, 17.102], [8.63, 8.881, 18.082], [8.894, 8.975, 16.358], [7.293, 6.832, 19.564], [4.53, 3.261, 16.69], [6.463, 0.594, 21.788], [2.887, 6.662, 18.061], [2.773, 7.08, 19.927], [1.064, 2.417, 18.609], [2.107, 5.16, 17.968], [10.008, 5.905, 11.366], [9.433, 3.931, 14.996], [9.921, 1.519, 17.949], [7.65, 1.152, 17.852], [4.924, 7.017, 21.686], [3.249, -0.342, 16.926], [4.964, 3.642, 18.336], [9.48, 1.651, 19.888], [8.222, 3.73, 18.511], [3.031, 2.363, 16.752], [8.963, 0.142, 15.948], [6.112, -1.009, 17.231], [6.634, 4.562, 20.23], [8.895, 5.472, 15.416], [4.29, 4.638, 15.766], [4.538, 6.43, 18.252], [6.366, 0.149, 18.401], [9.165, 6.098, 17.839], [7.721, 5.449, 18.401]]}, "run_times": ["melt and quench of 2 cells with the learned potential PET-MAD, 64 runs (177 atoms): 2,389 to 5,946 s each on 4 vCPUs (AMD EPYC, Intel Xeon).", "r²SCAN relaxation, 128 runs (177 atoms): 175 to 1,146 s each on 16 vCPUs (AMD EPYC, Intel Xeon).", "HSE06 single point, 2 runs (177 atoms): 829 to 1,433 s each on 16 vCPUs (AMD EPYC, Intel Xeon)."]}